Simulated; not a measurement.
{"formula": "AgZnInTe3", "space_group": "Cm", "property": "self-trapping of a carrier as a small polaron", "of": {"carrier": "electron"}, "method": {"name": "r²SCAN+rVV10 supercell at one k-point, searched from several distortions in PBEsol, with the carrier's self-interaction avoided by taking its energy from an orbital of the distorted, neutral cell and its forces from a run with a twentieth of it, and corrected for the cell's size", "program": "VASP 6.6.1, with our DFT code for the permittivities, and pydefect 0.10.1 for the correction", "known_error": "In 34 cases in oxides and halides, of which only three were free holes, it agreed with measurement on whether a carrier traps itself."}, "notes": ["A starting distortion around a single atom was calculated for In, and for no other element.", "The values leave out spin–orbit coupling.", "The remaining notes are on the crystal's structure and ground state.", "r²SCAN+rVV10 puts Cu's and Ag's filled d levels too high, so such a compound's gap is typically 0.6 to 1.1 eV too narrow, and can close.", "With spin–orbit coupling a gap in r²SCAN+rVV10 is usually too narrow, so it needn't be nearer the real one than the gap without."], "structure": {"cell": {"a": 14.823, "b": 4.45, "c": 6.367, "beta": 115.52}, "sites": [["Ag", "2a", 0, 0, 0], ["Zn", "2a", 0.3389, 0, 0.3382], ["In", "2a", 0.6688, 0, 0.6552], ["Te", "2a", 0.1746, 0, 0.9364], ["Te", "2a", 0.4945, 0, 0.2489], ["Te", "2a", 0.8377, 0, 0.5656]], "relaxed_in": "r²SCAN+rVV10", "starting_structure": "a calculated one, made by putting other elements into a structure from the Materials Project or the Crystallography Open Database and relaxing it with the learned potential PET-OMat"}, "values": {"trapping_energy_eV": 0.0}, "ground_state": {"method": "r²SCAN+rVV10", "program": "our DFT code", "energy_above_hull_meV_per_atom": 14, "magnetic_order": "none"}, "notes_on_the_results": {"notes": ["The supercell has 48 atoms, and its images lie 10.9 Å apart. In that cell, at one mean-value k-point, away from Γ, VASP relaxed one starting distortion with PBEsol, and then with r²SCAN+rVV10 the lowest that stayed localised. In r²SCAN+rVV10, at that k-point, the undistorted cell's lowest empty orbital is 52% on Te, 37% on In, 6% on Zn and 6% on Ag, counting only what lies within spheres about the atoms, which would miss much of it if it is s-like. The electron's level is the energy of the lowest empty orbital of the distorted, neutral cell.", "A localised electron is only metastable, and costs 0.84 eV more than a free one at the conduction-band bottom. So the trapping energy is given as 0. Its level lies 0.53 eV above that edge, and the distortion costs 0.31 eV.", "33% of its orbital is on one In, with 48% in all on four Te nearby. The In's 4 bonds to Te, of 2.76 to 2.84 Å, lengthen by 0.13 Å.", "These energies already include pydefect's correction for the cell's small size, mostly for the ions' polarisation beyond it. It lowers the electron's energy by 0.04 eV and deepens its level by 0.08 eV, but those parts depend on the supercell, and only the totals belong to the crystal. The correction uses a high-frequency permittivity of 9.0 to 9.3 by axis, and a static permittivity of 11.3 to 12.0 by axis."]}, "run_times": {"this_property": ["Our DFT code, r²SCAN single point, 2 runs (6 atoms): 9 s (48 k-points) and 20 s (192 k-points) on 4 vCPUs (AMD EPYC).", "Our DFT code, r²SCAN single point with band energies (6 atoms, 135 k-points, bands at 164 k-points): 15 s on 16 vCPUs (AMD EPYC).", "Our DFT code, r²SCAN single point with band energies (6 atoms, 135 k-points, bands at 16 k-points): 21 s on 4 vCPUs (AMD EPYC).", "Our DFT code, r²SCAN DFPT Γ-point phonons, permittivity and Born charges with their ground state (6 atoms, 192 k-points, further k-points of its own for the field's response): 1.7 min on 16 vCPUs (AMD EPYC).", "pydefect, finite-size charge corrections, 2 runs: 2 to 4 s each on 4 vCPUs (AMD EPYC)."]}}